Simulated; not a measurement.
{"formula": "LiCrS2", "space_group": "P-3m1", "property": "effective masses", "method": {"name": "r²SCAN without spin–orbit coupling or phonons, as the bare bands' conductivity masses, averaged over each edge's carriers at 300 K", "program": "The DFT code and BoltzTraP2 26.3.1", "known_error": "We have no test on magnets or on bands as narrow as its holes', whose masses depend strongly on the functional, and whose real carriers often hop as small polarons."}, "notes": ["A carrier's mass is the harmonic mean over directions.", "The distance to the next band is the least at one k-point, among the states within 0.1 eV of the edge.", "The masses are averaged over magnetic domains.", "The moments are held in their order, which a real crystal may have lost at 300 K. Another order, even of nearly the same energy, can halve or double a heavy mass.", "The magnetic cell is 4 times as large as the crystal's primitive cell. That folds the bands, so the next band can be the same one, brought from another wavevector.", "The remaining notes are on the crystal's structure and ground state.", "r²SCAN can choose the wrong magnetic order, or give one to a crystal that really has none."], "caution": "The crystal's structure or ground state is in some doubt; see the notes after the results.", "structure": {"cell": {"a": 3.479, "c": 6.01}, "sites": [["Li", "1a", 0, 0, 0], ["Cr", "1b", 0, 0, 0.5], ["S", "2d", "1/3", "2/3", 0.2762]], "relaxed_in": "r²SCAN", "starting_structure": "a measured one from the Crystallography Open Database"}, "values": {"electron_mass_mₑ": 1.4, "electron_masses_by_direction_mₑ": {"in the ab plane": 1.1, "along c": 4.1}, "electron_density_of_states_mass_mₑ": 4.1, "effective_density_of_conduction_states_at_300_K_per_cm3": 2.1e+20, "distance_to_the_next_conduction_band_of_its_spin_eV": 0.12, "hole_mass_mₑ": 3.7, "hole_masses_by_direction_mₑ": {"in the ab plane": 3.1, "along c": 6.5}, "hole_density_of_states_mass_mₑ": 7.9, "effective_density_of_valence_states_at_300_K_per_cm3": 5.5e+20, "distance_to_the_next_valence_band_of_its_spin_eV": 0.0}, "ground_state": {"method": "r²SCAN", "program": "dft", "energy_above_hull_meV_per_atom": 0, "magnetic_order": "antiferromagnetic"}, "notes_on_the_results": {"notes": ["The remaining notes are on the crystal's structure and ground state.", "In its magnetic order, a distortion strains the crystal by up to 0.5% and shifts atoms by up to 0.03 Å, which is averaged out in the structure that is given.", "Without a U, the gap in r²SCAN of a compound with moments on an open d shell can be several times too narrow."]}, "run_times": {"this_property": ["r²SCAN single point with band energies, 7 runs (16 atoms, 288 k-points, spin-polarised): from 11 s (bands at 1 k-point) to 40 s (bands at 320 k-points) on 16 vCPUs (AMD EPYC), summing to 3.1 min.", "BoltzTraP2, band interpolation and Boltzmann transport (16 atoms, 18 bands, 716 irreducible k-points): 39 s on 4 vCPUs (AMD EPYC).", "Together these used 52 vCPU-minutes."]}}